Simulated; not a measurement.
{"formula": "RbYPo2", "space_group": "R-3m", "property": "effective masses", "method": {"name": "r²SCAN+rVV10 without spin–orbit coupling or phonons, as the bare bands' conductivity masses, averaged over each edge's carriers at 300 K", "program": "The DFT code and BoltzTraP2 26.3.1", "known_error": "Without spin–orbit coupling, masses in compounds of Tl, Pb, Bi, Po or At can be far off, and in our tests on two lead chalcogenides were about four times the measured ones or more."}, "notes": ["A carrier's mass is the harmonic mean over directions.", "The distance to the next band is the least at one k-point, among the states within 0.1 eV of the edge.", "Spin–orbit coupling on its heavy atoms can change the masses markedly.", "Spin–orbit coupling splits a degenerate valence top, and can make the holes' density-of-states mass lighter.", "Coordinates of k are in the reciprocal axes of the conventional cell.", "The remaining notes are on the crystal's structure and ground state.", "Nearly all the compounds of Po from which the hull is built are copies of like elements' compounds, so a missing competing phase is likelier than usual.", "Without spin–orbit coupling, the gap in r²SCAN+rVV10 of a compound of Pb, Bi or Po can be far wider than the real one, as it is in PbTe and Bi₂Te₃.", "With spin–orbit coupling a gap in r²SCAN+rVV10 is usually too narrow, so it needn't be nearer the real one than the gap without."], "values": {"electron_mass_mₑ": 0.5, "electron_masses_by_direction_mₑ": {"in the ab plane": 0.43, "along c": 0.77}, "electron_density_of_states_mass_mₑ": 1.4, "effective_density_of_conduction_states_at_300_K_per_cm3": 4.2e+19, "conduction_bottom_at": "zone-boundary point k = (0, 0.5, 1)", "distance_to_the_next_conduction_band_eV": 1.64, "hole_mass_mₑ": 0.46, "hole_masses_by_direction_mₑ": {"in the ab plane": 0.33, "along c": 2.1}, "hole_density_of_states_mass_mₑ": 0.91, "effective_density_of_valence_states_at_300_K_per_cm3": 2.2e+19, "valence_top_at": "Γ", "distance_to_the_next_valence_band_eV": 0.0}, "structure": {"cell": {"a": 4.586, "c": 25.856}, "sites": [["Rb", "3a", 0, 0, 0], ["Y", "3b", 0, 0, 0.5], ["Po", "6c", 0, 0, 0.2349]], "relaxed_in": "r²SCAN+rVV10", "starting_structure": "a guess, made by putting other elements into another crystal's structure, with its cell estimated from like compounds, by learned potentials and a fit to DFT's volumes"}, "ground_state": {"method": "r²SCAN+rVV10", "program": "dft", "energy_above_hull_meV_per_atom": 0, "magnetic_order": "none"}, "notes_on_the_results": {"notes": ["Two bands meet at the valence top, to within 5 meV."]}, "run_times": {"this_property": ["r²SCAN+rVV10 single point with band energies, 3 runs (4 atoms, 64 k-points): from 15 s (bands at 48 k-points) to 39 s (bands at 252 k-points) on 4 vCPUs (Intel Xeon), summing to 92 s.", "r²SCAN+rVV10 single point with band energies, 3 runs (4 atoms, 64 k-points): from 6 s to 13 s (both of those: bands at 320 k-points) on 16 vCPUs, summing to 30 s.", "BoltzTraP2, band interpolation and Boltzmann transport (4 atoms, 4 bands, 725 irreducible k-points): 30 s on 4 vCPUs (AMD EPYC).", "Together these used 16 vCPU-minutes."]}}